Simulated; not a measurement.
{"subject": "Segregation of N as an interstitial to the metastable form of the coincidence interface of Al-terminated θ-CuAl2(001) with N-terminated WC-type TaN(0001)", "series": ["Guests as interstitials at the metastable form of the coincidence interface of Al-terminated θ-CuAl2(001) with N-terminated WC-type TaN(0001), in which the guest changes", "N as an interstitial at the interfaces of CuAl2 (θ phase), in which the other material or the faces that meet changes"], "method": "Plane-wave PAW r²SCAN, at a cutoff of 510 eV, with no spin–orbit coupling, zero-point energy or entropy. The periodic cell has 210 sites and one guest for every 1.08 nm² of the interface, 8.5 Å from its images. Its size is fixed, and its second interface, whose atoms are held, is 13.9 Å away across the CuAl2. The learned potential PET-MAD proposed forms at the interface from 66 starts. r²SCAN relaxed 8 of those forms, mostly the likeliest to be lowest. The perfect crystal, in a cell of 96 sites, was searched likewise. Throughout, the perfect crystal included, the guest is an added atom. It may prefer another sort of site, which isn't compared here. A guest beside a vacancy wasn't tried, and a large one may lie lower there. Nor was it tried on the sites of the TaN or inside that, where it may lie lower. Relaxations ran to 0.015 eV/Å, looser than the program's default, on 4 k-points with a Gaussian smearing of 0.25 eV. Each energy is a single point on 24 k-points, at a smearing of 0.15 eV, with a search for lower electronic states, extrapolated to no smearing. In those the program solves a few k-points and interpolates to the rest, which isn't its default, and the search's trials take a coarser mesh. The other cells' meshes are about as dense. The other methods are such single points on r²SCAN's lowest structures, scaled to their own volume of CuAl2: PBEsol (480 eV, lengths × 1.0011) and RPBE (480 eV, lengths × 1.0199). Neighbours are an element's atoms up to 1.25 times as far as its nearest. A Bader charge is left out where the program warned that the basins are ill-defined. A segregation energy is a form's energy less that of the guest's lowest form in the perfect crystal, so a negative one means that the interface binds it. Whether the guest would dissolve or precipitate isn't tested.", "known_errors": "In our tests on 6 cases at interfaces, twice the area moved the lowest segregation energy by 0.04 eV on average (8% of the mean size, and at most 0.11 eV), and the change in the work of separation by 0.07 eV on average (8% of the mean size, and at most 0.18 eV). Harder searches on other potentials found a form over 0.05 eV lower, in the bulk or at the interface, in none of 20 random cases, and on the faces in 4 of 20. None of those tests had a compound wire or SiO2. An added guest in a conducting compound has many forms. ", "lab_check": "Too few measurements could be compared to pass or fail our segregation energies at interfaces. Against the only one, a loosely measured enthalpy at Al's interface with Al₂O₃, r²SCAN bound the guest too weakly, by 57% of the measured size.", "clean_interface": {"method": "r²SCAN", "surface_cells_of_wire_and_partner": [3, 15], "angle_between_their_shortest_lattice_vectors_deg": 15.0, "wire_strain_percent": 0, "partner_principal_strains_percent": [0.1, -3.7], "wire_thickness_A": 13.9, "partner_thickness_A": 9.8, "wire_atoms_in_a_full_layer": 18, "wire_atoms_added_at_the_interface": 15, "wires_outer_layers": [{"atoms": 14, "spacing_from_the_partners_first_layer_A": 1.09}], "pairs_across_the_interface": {"Al-N": {"shortest_A": 1.87, "within_2.3_A": {"pairs_per_nm2": 38.9, "mean_A": 1.99}}, "Al-Ta": {"shortest_A": 2.94, "within_3.49_A": {"pairs_per_nm2": 38.9, "mean_A": 3.05}}, "Cu-N": {"shortest_A": 3.08}, "Cu-Ta": {"shortest_A": 4.49}}, "work_of_separation_J_m2": 5.51, "parted_face": "The faces keep the interface's own arrangement or number of atoms, so they aren't both perfect.", "work_of_adhesion_against_a_perfect_face_J_m2": 4.86, "work_of_parting_one_layer_within_the_wire_J_m2": 2.47, "found_by": "learned potentials' searches over translations and the number of the wire's formula units, with the lowest forms relaxed in r²SCAN. The orientation and termination were chosen, and the interface was kept sharp.", "antisites": "The clean interface already has Cu on or near sites of the crystal's Al (2.6 to 3.1 Å from the plane) and Al on a site of the crystal's Cu (3.6 Å from the plane). Sites here are named by their atoms in the clean cell. So a guest or vacancy in such an atom's place is really on the other sublattice, and its binding includes that antisite's removal, while the other element in its place restores the crystal's order."}, "doubts": ["Some of these results are doubtful; see the notes after them."], "in_the_perfect_crystal": [{"form": "interstitial", "r²SCAN": {"nearest_site_of_the_clean_cell_A": 1.8, "guest_to_neighbours_A": {"Al": [1.89, 1.89, 1.89, 1.89]}, "guest_Voronoi_volume_A3": 10.2, "largest_move_of_the_host_A": 0.15}}], "at_the_interface": [{"form": "interstitial, 1.6 Å from the plane", "such_places_per_nm2": 0.93, "r²SCAN": {"nearest_site_of_the_clean_cell_A": 1.33, "guest_to_neighbours_A": {"Al": [1.79, 1.87, 1.87, 1.92]}, "guest_Voronoi_volume_A3": 10.0, "largest_move_of_the_host_A": 0.48, "segregation_energy_eV": -0.23}}, {"form": "interstitial, 1.9 Å from the plane", "such_places_per_nm2": 0.93, "r²SCAN": {"nearest_site_of_the_clean_cell_A": 1.21, "guest_to_neighbours_A": {"Al": [1.86, 1.89, 1.9, 1.91]}, "guest_Voronoi_volume_A3": 10.2, "largest_move_of_the_host_A": 1.2, "segregation_energy_eV": -0.01}}, {"form": "interstitial, 1.6 Å from the plane", "such_places_per_nm2": 0.93, "r²SCAN": {"nearest_site_of_the_clean_cell_A": 1.23, "guest_to_neighbours_A": {"Al": [1.83, 1.88, 1.9, 1.93]}, "guest_Voronoi_volume_A3": 10.1, "largest_move_of_the_host_A": 0.65, "segregation_energy_eV": 0.14}}, {"form": "interstitial, 1.6 Å from the plane", "such_places_per_nm2": 0.93, "r²SCAN": {"nearest_site_of_the_clean_cell_A": 1.24, "guest_to_neighbours_A": {"Al": [1.83, 1.88, 1.9, 1.95]}, "guest_Voronoi_volume_A3": 10.2, "largest_move_of_the_host_A": 0.63, "guest_Bader_charge_e": -2.44, "segregation_energy_eV": 0.14}}, {"form": "interstitial, 1.9 Å from the plane", "such_places_per_nm2": 0.93, "r²SCAN": {"nearest_site_of_the_clean_cell_A": 1.23, "guest_to_neighbours_A": {"Al": [1.86, 1.87, 1.95, 1.97]}, "guest_Voronoi_volume_A3": 9.8, "largest_move_of_the_host_A": 0.63, "segregation_energy_eV": 0.3}}, {"form": "interstitial, 2.2 Å from the plane", "such_places_per_nm2": 0.93, "r²SCAN": {"nearest_site_of_the_clean_cell_A": 1.5, "guest_to_neighbours_A": {"Al": [1.82, 1.85, 1.9, 1.94]}, "guest_Voronoi_volume_A3": 10.2, "largest_move_of_the_host_A": 0.49, "segregation_energy_eV": 0.39}}], "lowest_form": {"segregation_energy_eV": {"r²SCAN": -0.23, "PBEsol": -0.28, "RPBE": -0.31}, "agreement": "The methods agree on the sign. In r²SCAN, PBEsol and RPBE the interface binds the guest. They span 0.08 eV, or 26% of the largest."}, "cohesion": {"method": "The cell is parted between its two materials by 13 Å of vacuum, with a dipole correction, and relaxed. The change in the work of separation is the guest's energy on the faces less that in its lowest form at the interface (Rice and Wang's measure), so a positive one strengthens it and a negative one embrittles it. This is ideal brittle parting, with no plasticity, and it matters only as far as the guest gathers there. r²SCAN relaxed 8 of the potential's forms on the faces. The two materials stay joined at the cell's second interface.", "lab_check": "This sort missed its lab check, of the sign of a guest's effect on adhesion. With the guest in the lowest form that counted on either face, r²SCAN (in some cases r²SCAN+rVV10) had the right sign in 12 of 13 cases where it lowers a measured adhesion, and in 6 of 11 where it raises one (3 of 11 before we found values on oxides' faces unsound, and stopped counting them). With the guest kept on the wire's face those were 9 of 13 and 9 of 11. Most of the measurements are loose, and a bare face can be far more reactive than a real one.", "doubts": ["Some of these results are doubtful; see the notes after them."], "with_the_guest_on_the_face_of_the_wire": {"form": "added, 1.0 Å beneath the outermost plane of the face of CuAl2, though open to the vacuum", "r²SCAN": {"guest_to_neighbours_A": {"Al": [1.9, 1.91, 1.92, 1.98]}, "largest_move_of_the_host_A": 0.35, "change_in_work_function_eV": -0.07, "segregation_energy_eV": -0.26}, "change_in_work_of_separation_eV_per_guest": {"r²SCAN": -0.02, "PBEsol": -0.01, "RPBE": 0.06}, "at_this_coverage": {"r²SCAN": {"J_m2": 0.0, "percent_of_the_clean_work": -0.1}}, "agreement": "In RPBE it raises the work of separation of the interface. In r²SCAN and PBEsol the value is within 0.05 eV of zero. They span 0.08 eV, or 133% of the largest."}, "with_the_guest_on_the_face_of_the_other_material": {"form": "added, 3.1 Å beyond the outermost plane of the face of TaN", "r²SCAN": {"guest_to_neighbours_A": {"N": [1.09]}, "largest_move_of_the_host_A": 2.07, "guest_Bader_charge_e": 0.05, "change_in_work_function_eV": -0.27, "segregation_energy_eV": 2.12}, "change_in_work_of_separation_eV_per_guest": {"r²SCAN": 2.35, "PBEsol": 2.46, "RPBE": 1.74}, "at_this_coverage": {"r²SCAN": {"J_m2": 0.35, "percent_of_the_clean_work": 6.3}}, "agreement": "The methods agree on the sign. In r²SCAN, PBEsol and RPBE it raises the work of this parting, which isn't the easiest. They span 0.72 eV, or 29% of the largest."}, "notes_on_the_results": {"doubts": ["Relaxed again without the guest, the host of the form on the CuAl2 ends in another form, 0.98 eV below the clean parted cell in r²SCAN. The guest's energies there count from that host. If it takes that form only once the guest has gone, they're too high by as much.", "The host's moves on the faces count from a stored cell, which moves by up to 1.5 Å with no guest.", "The clean CuAl2 parts more easily within itself, so this isn't where the joint would break, and its own atoms may also gain by staying on the other face.", "So its faces are metastable, and the value of a guest that disturbs them is unsure by up to about 1.8 eV."]}}, "structure": {"about": "The lowest form at the interface, relaxed in r²SCAN, in Å, from the guest outwards. The interface is normal to z.", "cell": [[6.001, 6.001, 0.0], [-12.001, 6.001, 0.0], [1.547, -1.258, 23.651]], "atoms": "N 0.00 0.00 0.00; Al -0.31 0.50 -1.69; Al -0.40 -1.57 0.93; Al 1.55 0.46 0.94; Al -1.18 1.18 0.95; N 1.18 -1.19 2.09; N -1.65 -0.38 2.08; N 0.38 1.65 2.10; Cu 0.50 -1.73 -2.40; Al 2.67 -0.79 -1.22; Al -2.23 -1.85 -1.37; Cu 1.78 2.44 -1.09; Al -1.03 3.02 -1.24; Al -3.02 1.01 -1.30; Al 0.78 3.24 0.99; Al -3.27 -0.71 0.97; Ta -0.03 0.03 3.52; Al 2.44 -2.35 1.08; Cu -0.52 -3.51 -0.98; N 3.18 0.86 2.03; N -0.82 -3.17 2.06; Al 1.60 0.28 -3.56; Cu 1.98 -3.27 -1.07; N -2.41 2.41 2.08; Al -1.51 -0.80 -3.71; Al -0.34 2.19 -3.70; Al 3.57 2.45 0.90; Cu 3.61 1.32 -2.28; Al 4.34 -0.43 1.09; Ta -2.02 -1.97 3.52; Ta 1.98 2.04 3.53; Ta 2.77 -0.76 3.55; Ta 0.78 -2.78 3.54; Al 0.50 -4.46 0.96; Ta -2.83 0.83 3.53; Ta -0.82 2.83 3.55; Al -2.04 4.02 1.05; Al -4.08 2.10 1.00; N -3.61 -2.35 2.05; N 3.93 -1.92 2.15; N -0.41 4.41 2.08; N -4.44 0.45 2.05; N 2.00 -3.99 2.08; Cu -3.52 3.52 -0.94; Al 2.58 -2.70 -3.52; Cu 0.58 -1.74 -4.82; Al -0.39 -3.75 -3.53; N -1.63 -0.37 4.96; N 0.38 1.63 4.96; N 1.17 -1.17 4.97; Al -4.98 -1.09 -1.31; Cu 4.46 -2.48 -1.57; Al 2.52 3.28 -3.50; Cu -2.40 1.25 -4.76; Al 5.42 0.02 -1.18; Al -4.44 0.35 -3.61; Al -3.36 3.16 -3.46; Al 4.56 -0.80 -3.58; Cu -5.56 1.51 -1.34; N -0.82 -3.17 4.97; N 3.18 0.84 4.97; N -2.43 2.43 4.98; Ta 4.78 1.24 3.53; Cu 3.63 1.26 -4.72; Ta -4.83 -1.16 3.54; Al -0.47 0.20 -6.08; Al -6.08 0.10 1.00; Ta 3.60 -3.57 3.52; Al 3.26 -5.21 0.98; Ta -3.62 3.63 3.56; Al -1.29 5.11 -3.41; N 6.00 0.02 2.08; Al 1.54 2.13 -5.78; Al 3.74 -4.72 -2.05; Cu 0.64 4.28 -4.69; Ta -0.02 0.03 6.41; N -5.17 3.25 2.13; Al 2.71 -0.87 -5.82; N -3.21 5.22 2.12; N -3.63 -2.36 4.97; N 3.97 -1.97 4.97; Al -1.38 -2.73 -5.92; N 1.98 -3.97 4.98; N -4.43 0.44 4.97; N -0.42 4.43 4.98; Ta 5.58 -1.59 3.52; Al -3.32 -0.72 -5.93; Ta -5.64 1.65 3.51; Al -1.48 3.39 -5.80; Ta -2.02 -1.97 6.42; Ta 1.98 2.03 6.43; Ta 2.78 -0.77 6.43; Ta 0.78 -2.78 6.43; Ta -0.82 2.83 6.42; Ta -2.83 0.83 6.42; Al 1.60 -3.85 -5.81; Cu 6.66 -1.76 -2.30; Al 7.20 -1.25 1.00; Cu 0.67 -1.92 -7.21; Cu -7.45 -0.59 -0.91; Cu 3.63 -4.79 -4.60; Al -6.31 2.29 -3.60; N -7.24 1.17 2.13; Al -4.41 2.25 -5.92; N 5.98 0.03 4.98; Cu -2.43 1.44 -7.30; Al 4.55 -2.73 -5.80; Cu 7.87 0.10 -0.95; N 0.37 1.64 7.83; N -1.64 -0.37 7.83; N 1.17 -1.17 7.84; Cu 3.68 1.19 -7.11; Ta 4.78 1.22 6.43; Ta -4.82 -1.17 6.43; Al 1.60 0.22 -7.99; Al 5.67 0.30 -5.87; Ta 3.58 -3.57 6.44; Al -0.11 2.23 -7.89; Ta -3.63 3.63 6.45; Al 7.53 0.28 -3.46; Cu 6.61 -1.73 -4.75; N 4.77 -4.77 4.98; Ta 7.58 0.42 3.56; Ta -7.62 -0.38 3.56; Al -3.35 5.22 -5.72; N 3.16 0.85 7.85; N -0.82 -3.17 7.85; N -2.43 2.43 7.85; Al -6.33 0.29 -5.86; Ta 5.58 -1.57 6.45; Ta -5.63 1.63 6.44; N 6.77 -2.77 4.98; Al -3.20 -2.63 -7.88; Al 2.86 -2.72 -8.04; N -3.63 -2.37 7.86; N -4.43 0.43 7.86; N -0.42 4.44 7.86; N 1.98 -3.96 7.88; N 3.97 -1.97 7.88; Cu -5.33 -1.63 -7.13; Ta -0.05 0.04 9.25; Al -0.50 -3.58 -8.67; Al -1.57 0.32 -9.28; Al -3.08 3.80 -8.17; Al -4.27 0.18 -8.57; Cu 0.26 -1.35 -9.60; Ta -1.99 -1.98 9.32; Ta -0.84 2.83 9.28; Ta 2.74 -0.72 9.32; Ta -2.81 0.83 9.31; Ta 0.74 -2.76 9.34; Ta 1.94 2.05 9.36; Al 4.87 -0.46 -8.58; N 5.98 0.02 7.88; Cu -5.36 4.35 -7.15; Ta 7.58 0.43 6.46; Ta -7.62 -0.37 6.45; N 8.77 -0.76 5.00; Cu 3.38 1.47 -9.55; Al 0.89 1.42 -10.23; N 4.77 -4.76 7.88; Al -6.32 2.23 -7.95; Cu -2.24 -1.97 -9.97; Cu 1.11 3.88 -9.60; Cu -1.24 3.01 -9.91; Ta 4.78 1.21 9.30; Al 2.68 -0.93 -10.16; Ta -4.81 -1.20 9.34; Ta 3.58 -3.57 9.36; Ta -3.62 3.65 9.35; N 6.77 -2.77 7.88; N 0.28 1.63 10.66; N 1.10 -1.11 10.68; N -1.61 -0.37 10.68; Cu -3.48 2.10 -10.03; Ta -5.63 1.64 9.34; Cu -8.38 1.08 -7.13; Ta 5.58 -1.58 9.41; Al 7.48 0.45 -8.23; N 3.16 0.90 10.64; Cu 4.43 -2.64 -9.93; N -0.84 -3.25 10.72; N -2.41 2.44 10.70; Al -6.92 -0.58 -8.92; N 3.86 -1.94 10.67; N -3.55 -2.34 10.75; N -0.42 4.39 10.75; N -4.41 0.43 10.76; Cu -5.19 4.19 -9.61; Cu -5.87 1.46 -10.07; N 1.99 -3.94 10.91; N 8.77 -0.76 7.88; Al -0.04 0.05 11.82; Ta -7.63 -0.39 9.35; Ta 7.60 0.42 9.39; Al 2.25 -2.16 11.70; Al 2.07 -3.24 -11.50; Cu 2.80 0.87 -11.78; Al -3.12 -0.76 11.73; Cu 4.94 -0.60 -11.16; N 5.99 0.08 10.70; Al 3.50 2.39 11.72; Al -3.97 2.11 11.74; Al 0.33 -4.43 11.77; N 4.80 -4.82 10.72; Al -2.37 4.06 -11.80; N 6.83 -2.80 10.70; Cu -8.63 1.19 -9.67; Al -6.07 -0.05 11.74; Al 7.43 0.15 -11.11; N 8.79 -0.76 10.69"}, "notes_on_the_results": {"doubts": ["The clean interface is only metastable. "]}, "run_times": ["relaxations with the learned potential PET-MAD, which propose the guest's sites, 4 runs (96 to 210 atoms): 116 to 1,450 s each on 16 vCPUs (AMD EPYC, Intel Xeon).", "r²SCAN relaxation, 3 runs (96 to 97 atoms): 94 to 224 s each on 8 vCPUs (AMD EPYC).", "r²SCAN single point, with a search for lower electronic states, in the DFT code, 2 runs (96 to 97 atoms): 359 to 443 s each on 8 vCPUs (AMD EPYC).", "PBEsol stresses of the perfect crystal, for its lattice, in the DFT code (6 atoms): 51 s on 16 vCPUs (AMD EPYC).", "PBEsol single point, with a search for lower electronic states, in the DFT code, 2 runs (96 to 97 atoms): 176 to 186 s each on 8 vCPUs (AMD EPYC, Intel Xeon).", "RPBE stresses of the perfect crystal, for its lattice, in the DFT code (6 atoms): 49 s on 16 vCPUs (AMD EPYC).", "RPBE single point, with a search for lower electronic states, in the DFT code, 2 runs (96 to 97 atoms): 215 to 235 s each on 8 vCPUs (AMD EPYC).", "r²SCAN relaxation, 16 runs (210 to 211 atoms): 417 to 3,978 s each on 16 vCPUs (AMD EPYC, AMD EPYC 9755, Intel Xeon).", "r²SCAN single point, with a search for lower electronic states, in the DFT code (210 atoms): 1,476 s on 16 vCPUs (AMD EPYC).", "r²SCAN relaxation, 17 runs (210 to 211 atoms): 17 to 64 s each on one H100.", "r²SCAN single point, with a search for lower electronic states, in the DFT code, 7 runs (210 to 211 atoms): 58 to 166 s each on one H100.", "r²SCAN single point, with a search for lower electronic states, in the DFT code, in which at least one calculation stopped for want of memory: 240 s on 16 vCPUs (Intel Xeon).", "r²SCAN single point, with a search for lower electronic states, in the DFT code, 4 runs (210 to 211 atoms): 648 to 10,445 s each on 32 vCPUs (AMD EPYC, Intel Xeon).", "PBEsol single point, with a search for lower electronic states, in the DFT code, 4 runs (210 to 211 atoms): 37 to 64 s each on one H100.", "PBEsol single point, with a search for lower electronic states, in the DFT code, 2 runs (210 atoms): 39 to 62 s each on one H200.", "RPBE single point, with a search for lower electronic states, in the DFT code, 4 runs (210 to 211 atoms): 33 to 81 s each on one H100.", "RPBE single point, with a search for lower electronic states, in the DFT code, 2 runs (210 atoms): 31 to 64 s each on one H200.", "r²SCAN relaxation (210 atoms): 38 s on one H200.", "r²SCAN single point, with a search for lower electronic states, in the DFT code (210 atoms): 153 s on one H200."]}